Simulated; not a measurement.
{"series": "A molecule breaks one of a surface atom's bonds (the etchant: HF; the proton's relay: none; the surface: α-cristobalite SiO₂(101) with 4.9 single silanols per nm²; the site: 1; the bond: to OH; the atom's end groups: (OH); the atom's bonds to the solid: 3)", "what_changes": "the reacting element", "about": "These values are gathered from the members' own records, and the series may have further members that aren't given here. A pair of members is compared in the methods that have both. The methods disagree on it if two put it in opposite orders, each by more than any stated margin, and it's otherwise too close to tell if one is within that margin. Signs are counted likewise. A percentage is null where the mean size is within the margin. Agreement between methods doesn't show that they're right.", "quantities": [{"quantity": "the adsorption energy, in eV", "methods_and_checks": ["Plane-wave PAW DFT on slabs in VASP 6.6.1, with no zero-point terms. A learned potential proposed the structures, r²SCAN+rVV10 converged them, and any other method is a single point on those. Where 17 saddles from the same search were set against experiments, mostly for small molecules on silicon and metals, r²SCAN+rVV10's energy from the gas was off by 0.38 eV on average (70% of their mean size), and too low in 16. Against seven measured activation energies of eliminations from silanes, halodisilanes and germanes in the gas, r²SCAN+rVV10 with zero-point terms was off by 0.18 eV on average (8%), and missed our mark on the changes between like reactions (0.28 eV off, or about 100% of their mean size). On those molecules ωB97M-V (7%) and CCSD(T) (5%) met our marks. The highest step of one atom's removal didn't predict the measured activation energies of eight whole etches of Si and SiO₂, and missed our mark. Three of those, all by halogens or their atoms, had a stage for which no path to a stable product was found, and the other five were off by 0.8 eV on average (about 80%). These checks, and any counts of repeated searches, are from calculations in our DFT code, another code. The quickest 26 of 28 steps that were searched afresh in both codes had the same sort of outcome, though in one a search found only a part of the path. Their r²SCAN+rVV10 barriers and other energies differed by a mean 0.018 eV (under 2%), and by at most 0.05 eV but for two reaction energies (0.13 and 0.28 eV), whose searches probably found different products. The other 2 weren't compared. RPBE has no dispersion term, so can put a state that dispersion binds, as it does a large adsorbed molecule, far too high. The methods' agreement is therefore also counted without it. A value “on a cluster” is a hybrid's on the slab, corrected to the named method on a cluster that is cut from it, and so isn't independent of that hybrid's."], "members": [{"member": "Ge", "r²SCAN+rVV10": -0.66, "CCSD(T) on a cluster": -0.57, "HSE06-D3(BJ)": -0.62, "rev-vdW-DF2": -0.59, "RPBE": -0.38, "ωB97M-V on a cluster": -0.59}, {"member": "Hf", "note": "Its own record lists a doubt. Its path starts with one bond already parted, for which no saddle was located.", "r²SCAN+rVV10": -0.78, "HSE06-D3(BJ)": -0.64, "rev-vdW-DF2": -0.66, "RPBE": -0.31, "ωB97M-V on a cluster": -0.74}, {"member": "Sn", "note": "Its own record lists a doubt. Its path starts with one bond already parted, for which no saddle was located.", "r²SCAN+rVV10": -0.65, "CCSD(T) on a cluster": -0.54, "HSE06-D3(BJ)": -0.6, "rev-vdW-DF2": -0.61, "RPBE": -0.37, "ωB97M-V on a cluster": -0.57}, {"member": "Ti", "note": "Its own record lists a doubt. Its path starts with one bond already parted, for which no saddle was located.", "r²SCAN+rVV10": -0.71, "HSE06-D3(BJ)": -0.68, "rev-vdW-DF2": -0.65, "RPBE": -0.43}, {"member": "Zr", "note": "Its own record lists a doubt. Its path starts with one bond already parted, for which no saddle was located.", "r²SCAN+rVV10": -0.72, "CCSD(T) on a cluster": -0.61, "HSE06-D3(BJ)": -0.69, "rev-vdW-DF2": -0.65, "RPBE": -0.51, "ωB97M-V on a cluster": -0.64}], "agreement": {"margin": 0.03, "all methods but CCSD(T) on a cluster and RPBE and ωB97M-V on a cluster": {"on_each_member's_sign": {"agree": 5, "disagree": 0}, "on_each_pair's_order": {"agree": 5, "disagree": 2, "too_close_to_tell": 3}}, "all methods": {"on_each_member's_sign": {"agree": 5, "disagree": 0}, "on_each_pair's_order": {"agree": 4, "disagree": 4, "too_close_to_tell": 2}}, "HSE06-D3(BJ) against r²SCAN+rVV10": {"on_each_member's_sign": {"agree": 5, "disagree": 0}, "on_each_pair's_order": {"agree": 5, "disagree": 2, "too_close_to_tell": 3}, "mean_difference": 0.058, "mean_absolute_difference_as_percent_of_the_mean_size": 8.2, "mean_absolute_difference_in_changes_between_members_as_percent_of_their_mean_size": 75.0}, "rev-vdW-DF2 against r²SCAN+rVV10": {"on_each_member's_sign": {"agree": 5, "disagree": 0}, "on_each_pair's_order": {"agree": 6, "disagree": 0, "too_close_to_tell": 4}, "mean_difference": 0.072, "mean_absolute_difference_as_percent_of_the_mean_size": 10.2, "mean_absolute_difference_in_changes_between_members_as_percent_of_their_mean_size": 53.1}, "RPBE against r²SCAN+rVV10": {"on_each_member's_sign": {"agree": 5, "disagree": 0}, "on_each_pair's_order": {"agree": 4, "disagree": 4, "too_close_to_tell": 2}, "mean_difference": 0.304, "mean_absolute_difference_as_percent_of_the_mean_size": 43.2, "mean_absolute_difference_in_changes_between_members_as_percent_of_their_mean_size": 162.5}, "ωB97M-V on a cluster against r²SCAN+rVV10": {"on_each_member's_sign": {"agree": 4, "disagree": 0}, "on_each_pair's_order": {"agree": 5, "disagree": 0, "too_close_to_tell": 1}, "mean_difference": 0.0675, "mean_absolute_difference_as_percent_of_the_mean_size": 9.6, "mean_absolute_difference_in_changes_between_members_as_percent_of_their_mean_size": 28.9}, "CCSD(T) on a cluster against r²SCAN+rVV10": {"on_each_member's_sign": {"agree": 3, "disagree": 0}, "on_each_pair's_order": {"agree": 2, "disagree": 0, "too_close_to_tell": 1}, "mean_difference": 0.103, "mean_absolute_difference_as_percent_of_the_mean_size": 15.3, "mean_absolute_difference_in_changes_between_members_as_percent_of_their_mean_size": 28.6}}}, {"quantity": "the reaction energy, in eV", "methods_and_checks": ["Plane-wave PAW DFT on slabs in VASP 6.6.1, with no zero-point terms. A learned potential proposed the structures, r²SCAN+rVV10 converged them, and any other method is a single point on those. Where 17 saddles from the same search were set against experiments, mostly for small molecules on silicon and metals, r²SCAN+rVV10's energy from the gas was off by 0.38 eV on average (70% of their mean size), and too low in 16. Against seven measured activation energies of eliminations from silanes, halodisilanes and germanes in the gas, r²SCAN+rVV10 with zero-point terms was off by 0.18 eV on average (8%), and missed our mark on the changes between like reactions (0.28 eV off, or about 100% of their mean size). On those molecules ωB97M-V (7%) and CCSD(T) (5%) met our marks. The highest step of one atom's removal didn't predict the measured activation energies of eight whole etches of Si and SiO₂, and missed our mark. Three of those, all by halogens or their atoms, had a stage for which no path to a stable product was found, and the other five were off by 0.8 eV on average (about 80%). These checks, and any counts of repeated searches, are from calculations in our DFT code, another code. The quickest 26 of 28 steps that were searched afresh in both codes had the same sort of outcome, though in one a search found only a part of the path. Their r²SCAN+rVV10 barriers and other energies differed by a mean 0.018 eV (under 2%), and by at most 0.05 eV but for two reaction energies (0.13 and 0.28 eV), whose searches probably found different products. The other 2 weren't compared. RPBE has no dispersion term, so can put a state that dispersion binds, as it does a large adsorbed molecule, far too high. The methods' agreement is therefore also counted without it. A value “on a cluster” is a hybrid's on the slab, corrected to the named method on a cluster that is cut from it, and so isn't independent of that hybrid's."], "members": [{"member": "Ge", "r²SCAN+rVV10": -0.09, "CCSD(T) on a cluster": -0.09, "HSE06-D3(BJ)": -0.1, "rev-vdW-DF2": -0.07, "RPBE": -0.24, "ωB97M-V on a cluster": -0.11}, {"member": "Hf", "note": "Its own record lists a doubt.", "r²SCAN+rVV10": -0.48, "HSE06-D3(BJ)": -0.48, "rev-vdW-DF2": -0.47, "RPBE": -0.66, "ωB97M-V on a cluster": -0.49}, {"member": "Sn", "note": "Its own record lists a doubt.", "r²SCAN+rVV10": -0.1, "CCSD(T) on a cluster": -0.08, "HSE06-D3(BJ)": -0.09, "rev-vdW-DF2": -0.07, "RPBE": -0.25, "ωB97M-V on a cluster": -0.11}, {"member": "Ti", "note": "Its own record lists a doubt.", "r²SCAN+rVV10": -0.4, "CCSD(T) on a cluster": -0.36, "HSE06-D3(BJ)": -0.4, "rev-vdW-DF2": -0.39, "RPBE": -0.58, "ωB97M-V on a cluster": -0.41}, {"member": "Zr", "note": "Its own record lists a doubt.", "r²SCAN+rVV10": -0.51, "CCSD(T) on a cluster": -0.49, "HSE06-D3(BJ)": -0.52, "rev-vdW-DF2": -0.5, "RPBE": -0.69, "ωB97M-V on a cluster": -0.53}], "agreement": {"margin": 0.03, "all methods but CCSD(T) on a cluster and RPBE and ωB97M-V on a cluster": {"on_each_member's_sign": {"agree": 5, "disagree": 0}, "on_each_pair's_order": {"agree": 8, "disagree": 0, "too_close_to_tell": 2}}, "all methods": {"on_each_member's_sign": {"agree": 5, "disagree": 0}, "on_each_pair's_order": {"agree": 8, "disagree": 0, "too_close_to_tell": 2}}, "HSE06-D3(BJ) against r²SCAN+rVV10": {"on_each_member's_sign": {"agree": 5, "disagree": 0}, "on_each_pair's_order": {"agree": 8, "disagree": 0, "too_close_to_tell": 2}, "mean_difference": -0.002, "mean_absolute_difference_as_percent_of_the_mean_size": 1.9, "mean_absolute_difference_in_changes_between_members_as_percent_of_their_mean_size": 4.1}, "rev-vdW-DF2 against r²SCAN+rVV10": {"on_each_member's_sign": {"agree": 5, "disagree": 0}, "on_each_pair's_order": {"agree": 8, "disagree": 0, "too_close_to_tell": 2}, "mean_difference": 0.016, "mean_absolute_difference_as_percent_of_the_mean_size": 5.1, "mean_absolute_difference_in_changes_between_members_as_percent_of_their_mean_size": 4.1}, "RPBE against r²SCAN+rVV10": {"on_each_member's_sign": {"agree": 5, "disagree": 0}, "on_each_pair's_order": {"agree": 8, "disagree": 0, "too_close_to_tell": 2}, "mean_difference": -0.168, "mean_absolute_difference_as_percent_of_the_mean_size": 53.2, "mean_absolute_difference_in_changes_between_members_as_percent_of_their_mean_size": 7.4}, "ωB97M-V on a cluster against r²SCAN+rVV10": {"on_each_member's_sign": {"agree": 5, "disagree": 0}, "on_each_pair's_order": {"agree": 8, "disagree": 0, "too_close_to_tell": 2}, "mean_difference": -0.014, "mean_absolute_difference_as_percent_of_the_mean_size": 4.4, "mean_absolute_difference_in_changes_between_members_as_percent_of_their_mean_size": 2.5}, "CCSD(T) on a cluster against r²SCAN+rVV10": {"on_each_member's_sign": {"agree": 4, "disagree": 0}, "on_each_pair's_order": {"agree": 5, "disagree": 0, "too_close_to_tell": 1}, "mean_difference": 0.02, "mean_absolute_difference_as_percent_of_the_mean_size": 7.3, "mean_absolute_difference_in_changes_between_members_as_percent_of_their_mean_size": 7.7}}}]}